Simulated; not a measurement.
{"formula": "Fe3Si", "space_group": "Fm-3m", "property": "sound speeds, the Debye temperature, and rough estimates of the thermal conductivity", "method": {"name": "Christoffel's equation for sound, starting from the crystal as relaxed in optB86b-vdW", "program": "VASP 6.6.1", "run_in": "optB86b-vdW", "by_quantity": ["Debye temperature, longitudinal speed of sound, transverse speed of sound: optB86b-vdW, from the elastic constants"], "in_general": "The elastic constants, from strained cells in the ground state's own method, give the speeds and the Debye temperature. Cahill's model gives the conductivity of a glass, and Slack's formula a rough one for the crystal, with no scattering calculated and the anharmonicity guessed from Poisson's ratio. In our test on 51 measured crystals, with r²SCAN's elastic constants, Slack's was typically off by a factor of 2.6, either way. The ground state's own program gives the stresses. Our own scripts fit the elastic constants to them, and apply the published formulas."}, "values": {"longitudinal_sound_speed_of_a_polycrystal_in_km/s": 6.98, "shear_sound_speed_of_a_polycrystal_in_km/s": 3.7, "Debye_mean_of_the_sound_speeds_in_km/s": 4.08, "highest_sound_speed_in_any_direction_in_km/s": 7.56, "lowest_sound_speed_in_any_direction_in_km/s": 2.79, "acoustic_impedance_of_a_polycrystal_in_MRayl": 52.5, "Debye_temperature_from_the_elastic_constants_in_K": 549, "least_lattice_thermal_conductivity_at_300_K_by_Cahill's_model_in_W/(m_K)": 1.31, "lattice_thermal_conductivity_at_300_K_by_Slack's_formula_in_W/(m_K)": null}, "structure": {"cell": {"a": 5.568}, "sites": [["Fe", "4a", 0, 0, 0], ["Fe", "8c", 0.25, 0.25, 0.25], ["Si", "4b", 0.5, 0.5, 0.5]], "relaxed_in": "optB86b-vdW", "starting_structure": "a measured one from the Crystallography Open Database"}, "notes_on_the_results": {"notes": ["Sound, from the elastic constants by VASP's optB86b-vdW: in a polycrystal 6.98 km/s lengthwise and 3.70 in shear, from a bulk modulus of 229 GPa, a shear modulus of 103 GPa and a density of 7.53 g/cm³. Its acoustic impedance is 52.5 MRayl.", "The three waves' speeds in km/s are 6.39, 4.48 and 4.48 along a. Over all directions they range from 2.79 to 7.56.", "Debye temperature: 549 K, from a mean speed of 4.08 km/s, which is over the single crystal's directions and weights the slowest waves most.", "Cahill's model gives 1.31 W/(m K) at 300 K for the conductivity that its lattice would have as a glass, which is roughly the least that it could have.", "In optB86b-vdW it is a metal, whose electrons carry and scatter heat, so Slack's estimate is left out."]}, "run_times": {"this_calculation": ["The learned potential PET-OMat, finite-difference Hessian to precondition DFT's relaxation, 3 runs (4 atoms): 1 to 11 s each on 4 vCPUs (AMD EPYC), summing to 23 s.", "VASP, optB86b-vdW relaxation in a fixed cell for the elastic constants, 3 runs (4 atoms, 19×19×19 k-mesh, spin-polarised): from 2.0 min (1 step) to 24 min (2 steps) on 16 vCPUs, summing to 45 min.", "Together these used 12 vCPU-hours."]}}